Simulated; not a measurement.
{"formula": "Ca3GeTe4", "space_group": "Pmn2_1", "property": "relaxed structure and formation energy", "method": {"name": "r²SCAN+rVV10", "program": "dft"}, "notes": ["A learned potential took the relaxation's first steps, and DFT finished it. No distortion of lower symmetry was looked for, except any that an order of spins or orbitals brings, so the crystal may be unstable against one.", "The values with spin–orbit coupling rest on a further run, with no atom moved. All the others leave it out.", "The hull is built from a list of measured and predicted phases of these elements, in the same method. Most of those were relaxed by a learned potential and then loosely by DFT, which in a few left the potential's cell as it was.", "A label such as Ca1 counts that element's sites, in the structure's order.", "The formation energy is relative to fcc Ca, diamond Ge and trigonal Te.", "Our list of phases has no other structure of this formula, so none was compared.", "The gap in r²SCAN+rVV10 is typically 20 to 30% too narrow, by our tests.", "With spin–orbit coupling a gap in r²SCAN+rVV10 is usually too narrow, so it needn't be nearer the real one than the gap without."], "structure": {"cell": {"a": 12.582, "b": 6.309, "c": 6.31}, "sites": [["Ca", "2a", 0, 0.2454, 0], ["Ca", "4b", 0.25, 0.2491, 0.4967], ["Ge", "2a", 0, 0.7849, 0.5355], ["Te", "2a", 0, 0.2264, 0.5021], ["Te", "2a", 0, 0.7479, 0.977], ["Te", "4b", 0.2441, 0.7497, 0.4975]], "relaxed_in": "r²SCAN+rVV10", "before_relaxation": {"source": "a calculated one from the Alexandria database", "space_group": "Pmn2_1", "cell": {"a": 12.683, "b": 6.352, "c": 6.355}, "sites": [["Ca", "2a", 0, 0.245, 0], ["Ca", "4b", 0.25, 0.2487, 0.4975], ["Ge", "2a", 0, 0.7828, 0.5334], ["Te", "2a", 0, 0.2298, 0.5023], ["Te", "2a", 0, 0.7477, 0.9798], ["Te", "4b", 0.2439, 0.7495, 0.4984]]}}, "values": {"formation_energy_eV_per_atom": -1.424, "energy_above_hull_meV_per_atom": 38, "cohesive_energy_eV_per_atom": 4.01, "band_gap_eV": 1.75, "gap_is_direct": true, "least_direct_gap_eV": 1.75, "density_g_per_cm3": 4.66, "volume_Å3_per_atom": 31.31, "magnetic_order": "none", "formation_energy_with_spin_orbit_eV_per_atom": -1.415, "band_gap_with_spin_orbit_eV": 1.55, "least_direct_gap_with_spin_orbit_eV": 1.72, "dimensions_of_bonding": 3, "is_polar": true, "nearest_neighbours_Å": {"Ge–Te": 2.79, "Ca–Te": 3.14}, "neighbours": {"Ca1": "6 Te (2 at 3.14, 2 at 3.17 and 2 at 3.22 Å) [CaTe₆ octahedron, angles 85 to 95°]", "Ca2": "6 Te (4 at 3.15 and 2 at 3.16 Å) [CaTe₆ octahedron]", "Ge": "4 Te (1 at 2.79, 1 at 2.80 and 2 at 3.09 Å) [GeTe₄, with angles of 94, 99 and 168°; 2 more Te at 3.53 Å]", "Te1": "1 Ge at 2.79 Å and 4 Ca (1 at 3.14, 2 at 3.15 and 1 at 3.17 Å)", "Te2": "1 Ge at 2.80 Å and 4 Ca (1 at 3.14, 2 at 3.15 and 1 at 3.17 Å)", "Te3": "1 Ge at 3.09 Å and 5 Ca (2 at 3.15, 2 at 3.16 and 1 at 3.22 Å)"}, "lowest_mixture_of_other_formulas": [{"formula": "CaTe", "space_group": "Fm-3m", "share_of_atoms": 0.75, "formation_energy_eV_per_atom": -1.927, "structure_is_from": "the Materials Project"}, {"formula": "GeTe", "space_group": "R-3m", "share_of_atoms": 0.25, "formation_energy_eV_per_atom": -0.069, "structure_is_from": "Alexandria"}], "energy_above_that_mixture_meV_per_atom": 38}, "notes_on_the_results": {"notes": ["Through its 6 Te, Ca1 shares edges with 8 Ca and 1 Ge, and corners with 4 Ca (Ca–Te–Ca 175 to 176°) and 4 Ge. Through its 6 Te, Ca2 shares edges with 8 Ca and 2 Ge, and corners with 6 Ca (Ca–Te–Ca 175 to 177°) and 2 Ge. Through its 4 Te, Ge shares edges with 5 Ca, and corners with 8 Ca.", "The relaxed crystal is itself among the listed phases, one from Alexandria.", "No moments survive from a start with parallel spins.", "The band gap is direct, at the zone-boundary point k = (0, 0.5, 0.5). Here k is in the reciprocal axes of the conventional cell."], "on_the_method": {"known_error": "On compounds with a large volume per atom in our tests, it missed measured formation enthalpies by 0.06 eV per atom and volumes by 1.7% on average. Its competing phases and elements may have used any of our builds. Put on one zero, their energies agreed within 0.13 meV per atom in nine of ten, but about one magnetic run in fifty ended in another state."}}, "run_times": {"relaxation_and_ground_state": ["The learned potential PET-MAD, first guess at the structure, which DFT may not use (16 atoms): 10 s on 4 vCPUs (AMD EPYC).", "r²SCAN+rVV10 single point, 3 runs (16 atoms): from 17 s (18 k-points) to 45 s (72 k-points) on 4 vCPUs (AMD EPYC), summing to 98 s.", "r²SCAN+rVV10 relaxation (16 atoms, 18 k-points, 5 steps): 13 s on 16 vCPUs (AMD EPYC).", "r²SCAN+rVV10 single point with band energies, 2 runs (16 atoms, 18 k-points): 14 s (bands at 17 k-points) and 19 s (bands at 48 k-points) on 16 vCPUs (AMD EPYC).", "r²SCAN+rVV10+SOC single point with band energies, 2 runs (16 atoms, 18 k-points): 29 s (bands at 12 k-points) and 34 s (with a search for the band edges over many further k-points) on 16 vCPUs (AMD EPYC).", "Together these used 36 vCPU-minutes."]}}